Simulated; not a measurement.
{"formula": "CoAl", "space_group": "Pm-3m", "property": "pair of antisites", "of": {"defect": "Al and Co on each other's sites", "charge": 0}, "method": {"name": "r²SCAN supercell, relaxed in a fixed cell", "program": "dft", "known_error": "It wasn't checked against measurement; in seven tests a larger cell changed it by up to 0.34 eV, and may change it by more where the two atoms aren't neighbours or leave their sites."}, "notes": ["Two nearby atoms of unlike elements, from among Al and Co, were exchanged in an antiferromagnetic supercell of 64 atoms that repeats every 9.8 Å, and all atoms were relaxed in the fixed cell.", "The remaining notes are on the crystal's structure and ground state.", "r²SCAN can give a metal moments that are too large, or that the real one lacks, and can choose the wrong order."], "caution": "The crystal's structure or ground state is in some doubt; see the notes after the results.", "values": {"energy_to_exchange_two_nearby_atoms_eV": 2.98}, "structure": {"cell": {"a": 2.834}, "sites": [["Co", "1a", 0, 0, 0], ["Al", "1b", 0.5, 0.5, 0.5]], "relaxed_in": "r²SCAN", "starting_structure": "a calculated one from the Materials Project"}, "ground_state": {"method": "r²SCAN", "program": "dft", "energy_above_hull_meV_per_atom": 0, "magnetic_order": "antiferromagnetic"}, "notes_on_the_results": {"notes": ["The pair is Al–Co (2.45 Å), whose exchange takes 2.98 eV.", "The mean distance to the atoms that were nearest to each site goes from 2.45 to 2.43 Å with Co on Al's site and from 2.45 to 2.54 Å with Al on Co's site.", "The exchanged atoms' moments: Co +2.0 μB, against −0.6 on its own site. Each is counted in a sphere whose size follows the atom's shortest bond, so part of a change can come from that. It has a net moment of 4.84 μB.", "A learned potential (PET-OMat) gave DFT its first guess, and found no other low minimum by pushing the atoms around this pair, leaving aside any in which it goes back.", "The remaining notes are on the crystal's structure and ground state.", "In its magnetic order, a distortion strains the crystal by up to 1.7%, which is averaged out in the structure that is given."]}, "run_times": {"this_property": ["The learned potential PET-OMat, relaxations of a supercell with an antisite pair (64 atoms, 1 defect position): 24 s on 16 vCPUs (AMD EPYC).", "r²SCAN relaxation in a fixed cell, 3 runs (64 atoms, 3×3×3 k-mesh, spin-polarised): from 7.0 min (4 steps) to 15 min (5 steps) on 16 vCPUs (AMD EPYC), summing to 32 min.", "r²SCAN single point, with its SCF unconverged (64 atoms, 3×3×3 k-mesh, spin-polarised): 18 min on 16 vCPUs (AMD EPYC).", "r²SCAN single point (64 atoms, 3×3×3 k-mesh, spin-polarised): 15 min on 32 vCPUs (Intel Xeon).", "r²SCAN single point, 2 runs (4 atoms, spin-polarised): 12 s (432 k-points) and 28 s (3,072 k-points) on 4 vCPUs (AMD EPYC).", "r²SCAN single point (64 atoms, 192 k-points, spin-polarised): 58 min on 16 vCPUs (AMD EPYC).", "Together these used 37 vCPU-hours.", "Its runs, timed or not, include those on the perfect crystal."]}}